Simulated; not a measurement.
{"material": "amorphous SiO₂/largely crystalline HfO₂ with an oxide layer of 50% La and 50% Lu, at 10.9×10¹⁴ cations/cm²", "family": "thinner and thicker dipole layers between amorphous silica and largely crystalline hafnia", "design": {"dopant": "La", "codopant": "Lu", "share": 50, "cations": 12}, "added_cations_1e14_per_cm2": {"La": 5.44, "Lu": 5.44}, "method": "Learned potentials made this structure. NEP89 quenched the two films, and PET-MAD relaxed them, and then, with every mass set to 25 u, melted the middle of the stack at 5000 K, held it at 3200 K for 4.5 ps, cooled it to 1400 K in 9 ps and then to 100 K, and relaxed it. r²SCAN at 500 eV (PAW, Γ point, dipole correction) then relaxed it for up to 12 steps, towards 0.12 eV/Å. Atoms tagged 0 stayed where the potentials put them, and those tagged 2 moved as one body. The undoped stacks' and crystalline oxides' values were calculated beforehand in the DFT code, with the same PAW files. A threshold shift is the vacuum step of a blank, which is the same stack with a layer of HfO₂, less this stack's. The blank's layer has as many cations as this one. What HSE06 adds to the blank is taken from a blank with eight. No cell was tested for whether bonds still join the silica to the hafnia.", "check_against_measurements": "At this dose the method failed its check. With La, Al and Y, mean shifts from the blank were 0.37 V off, where predicting no shift gives 0.29, though the three came out in the measured order. From the stack with no layer, which wasn't the check's zero, they were 0.20 V off. The measured values were interpolated or scaled from other doses, and the other elements and quantities are unchecked at this one. Measured with La alone, in other stacks: −55 mV for each 10¹⁴/cm² (Suarez-Segovia et al., IEEE Electron Device Letters), and −0.35 V from a cap of unknown dose (Sato et al., VLSI Symposium 2008). No measured shift was compared for Lu.", "limits": "There is no silicon channel, gate metal or fixed charge, and the layer was put at the interface by hand. The potentials have no explicit long-range electrostatics. PET-MAD's energies favour large dipoles more than r²SCAN's do, so it probably exaggerates differences between layers. The slab's free faces can set its gap. The melt's height is fixed by an assumed volume for each oxide, which the added thickness mostly repeats.", "note": "This is one small glass. Its step scatters from glass to glass by 0.6 to 1.2 V, depending on the layer, so only the mean of many is a prediction. A state's shares are as the DFT code divides it among the atoms, and another division would give other shares.", "zero_of_the_shifts": "The blank only adds HfO₂ to HfO₂, which should shift nothing, yet its vacuum step lies 0.41 ± 0.05 V from that of the stack with no layer, for an unknown cause. So the zero of these shifts is unsure by about that much, and those from the blank were mostly more negative than the measured ones.", "threshold_shift_of_all_cells_V": {"mean": -0.626, "standard_error": 0.07, "cells": 127, "mean_from_the_stack_with_no_layer": -0.213}, "r2SCAN": {"vacuum_step_hafnia_less_silica_eV": -0.694, "slab_gap_eV": 4.159, "highest_filled_state_shares": {"O": 0.94, "Si": 0.0, "Hf": 0.04, "Lu": 0.02, "La": 0.0}, "lowest_empty_state_shares": {"O": 0.63, "Si": 0.09, "Hf": 0.03, "Lu": 0.08, "La": 0.17}, "threshold_shift_V": -0.452, "largest_force_left_eV_per_angstrom": 0.112, "dopants": {"La": {"effective_coordination_number": 5.52, "oxygen_bond_angstrom": 2.424, "share_of_its_oxygens_on_Si": 0.31, "share_of_its_oxygens_on_Hf": 0.62}, "Lu": {"effective_coordination_number": 5.17, "oxygen_bond_angstrom": 2.203, "share_of_its_oxygens_on_Si": 0.33, "share_of_its_oxygens_on_Hf": 0.63}}, "Si_O_Si_bridges": 42, "oxygens_on_one_Si": 12, "O_O_bonds": 0}, "structure_from_the_learned_potentials": {"cell_angstrom": [10.5, 10.5, 31.0], "elements": "O Si Si O O Si Si O O Si O O Si O O O O O Si O O O O O O O O O Si O O Si O O O Si Si O O O Si O O O Si O O Si O O Si Si Si O Si O O O O Si O O Si Si Si O Si Si O O O O O O Hf O Hf Hf O O O O Hf Hf O Hf O O O O O O Hf Hf O O Hf Hf O O Hf O O Hf Hf O O O O Hf Hf O O Hf O O Hf O O O O O Hf O O Hf O Hf O Hf O O O O Hf O O O Hf O O O O Hf Lu O O O O Lu Lu La O O O La O O Lu O La O O O O O La O O Lu La O La Lu", "tags": "011101000001011010001111010101010000000011110111101000111001010111011001112211222121221112221211221122122221111211211122121212111222221211221121111111111111111111111111111111", "positions_angstrom": [[0.079, 10.281, 7.849], [6.026, 3.882, 11.852], [5.704, 6.065, 10.076], [1.021, 3.832, 10.07], [1.404, 2.57, 7.645], [6.997, 3.641, 9.199], [5.028, 10.358, 7.213], [2.867, 2.865, 5.535], [10.083, 4.404, 7.869], [9.795, 4.608, 6.257], [2.537, 8.238, 8.617], [10.001, 1.185, 9.873], [1.362, 2.436, 6.024], [6.471, 9.542, 11.304], [4.148, 1.433, 13.473], [9.0, 10.304, 5.69], [9.14, 8.861, 11.966], [5.268, 10.115, 8.792], [1.043, 3.939, 8.445], [8.203, 4.44, 5.906], [8.47, 9.445, 9.645], [6.024, 5.583, 11.632], [2.125, 2.717, 12.192], [0.648, 9.363, 10.153], [4.459, 1.349, 6.91], [10.007, 2.821, 11.973], [0.972, 0.906, 5.633], [3.946, 9.266, 10.942], [0.024, 10.211, 6.211], [0.791, 4.991, 12.651], [4.045, 9.175, 6.68], [3.42, 2.806, 13.166], [6.815, 3.069, 7.689], [0.403, 8.743, 5.69], [2.076, 5.134, 8.05], [9.358, 0.05, 8.901], [3.682, 5.298, 8.272], [0.218, 3.483, 5.497], [10.279, 6.094, 5.807], [7.656, 1.917, 5.57], [0.162, 8.45, 11.461], [9.95, 7.646, 14.898], [8.375, 3.195, 9.932], [7.21, 2.551, 15.972], [0.621, 7.326, 6.43], [4.191, 5.484, 9.798], [4.511, 3.853, 12.487], [5.311, 9.173, 10.152], [5.761, 7.636, 9.794], [2.228, 7.192, 6.22], [9.092, 2.072, 10.856], [4.264, 2.882, 6.381], [7.805, 0.562, 6.435], [8.265, 0.832, 7.98], [2.947, 10.27, 15.903], [5.935, 3.178, 10.377], [6.795, 5.27, 9.151], [6.435, 10.212, 6.431], [4.238, 3.925, 7.638], [2.736, 4.513, 15.857], [4.31, 6.599, 7.518], [0.57, 7.088, 10.565], [3.308, 7.849, 7.228], [0.903, 3.706, 11.703], [1.052, 8.009, 9.253], [7.097, 3.487, 12.936], [7.058, 3.302, 6.118], [8.052, 9.812, 11.182], [1.1, 8.493, 12.75], [5.545, 3.432, 5.501], [0.199, 7.421, 8.015], [3.32, 7.106, 14.0], [1.182, 7.092, 21.408], [3.297, 7.283, 18.065], [4.136, 3.837, 23.978], [0.254, 3.84, 25.452], [1.902, 8.727, 18.399], [9.788, 0.277, 19.801], [5.552, 5.592, 23.495], [3.022, 5.586, 23.69], [2.696, 0.335, 25.5], [8.999, 0.066, 21.705], [6.8, 2.086, 25.078], [2.451, 5.52, 21.639], [8.273, 5.587, 23.69], [6.801, 9.085, 25.078], [0.762, 9.253, 20.312], [3.118, 0.334, 21.902], [0.453, 3.739, 18.413], [7.945, 7.335, 25.502], [5.505, 3.84, 25.45], [5.549, 2.09, 23.492], [4.695, 7.234, 19.7], [1.551, 9.084, 25.079], [8.906, 5.182, 15.802], [8.932, 3.93, 21.887], [1.55, 5.586, 25.08], [4.137, 7.337, 23.979], [3.74, 3.799, 21.884], [1.256, 3.97, 21.313], [1.55, 2.086, 25.078], [0.255, 0.339, 25.451], [2.756, 3.351, 16.95], [9.388, 3.837, 23.978], [9.387, 7.338, 23.978], [0.254, 7.341, 25.454], [0.3, 2.09, 23.494], [3.234, 0.681, 17.206], [0.14, 2.026, 16.247], [7.402, 9.078, 17.992], [10.058, 7.35, 20.265], [3.023, 9.086, 23.69], [5.792, 2.378, 19.05], [8.133, 7.085, 15.574], [7.946, 0.335, 25.5], [5.85, 5.577, 19.462], [1.382, 2.029, 17.757], [3.283, 5.681, 19.922], [2.695, 7.333, 25.502], [3.022, 2.088, 23.689], [8.682, 8.812, 19.742], [8.272, 9.087, 23.69], [7.48, 9.133, 21.453], [2.696, 3.836, 25.503], [8.795, 7.385, 21.87], [9.386, 0.337, 23.977], [6.478, 10.082, 19.996], [10.04, 3.539, 20.306], [8.837, 2.13, 19.567], [4.136, 0.337, 23.977], [5.504, 0.341, 25.451], [0.302, 5.591, 23.495], [8.273, 2.088, 23.688], [5.504, 7.34, 25.453], [2.333, 8.966, 21.604], [0.301, 9.09, 23.494], [6.242, 7.59, 21.055], [1.921, 0.258, 14.768], [6.801, 5.586, 25.079], [5.551, 9.09, 23.495], [3.686, 7.396, 21.864], [0.69, 1.68, 20.389], [7.946, 3.836, 25.502], [2.434, 2.211, 21.406], [4.797, 5.651, 13.938], [3.387, 9.138, 19.837], [8.378, 7.236, 17.51], [4.122, 5.371, 16.046], [8.159, 0.91, 11.542], [7.479, 1.894, 17.947], [4.362, 7.617, 16.286], [8.997, 3.113, 14.599], [3.133, 2.094, 19.552], [2.243, 8.848, 16.389], [0.501, 7.343, 18.409], [4.372, 4.026, 18.671], [8.685, 0.817, 14.425], [3.008, 3.862, 14.371], [1.125, 6.626, 14.004], [5.621, 8.109, 18.036], [6.441, 0.613, 15.0], [0.832, 0.06, 18.129], [6.175, 6.822, 14.944], [1.4, 5.424, 15.863], [6.168, 0.252, 17.375], [8.781, 0.125, 17.93], [10.085, 10.155, 15.682], [9.416, 5.502, 19.693], [7.665, 9.115, 15.891], [10.202, 5.556, 17.48], [7.189, 5.445, 21.386], [4.331, 9.661, 15.225], [3.19, 9.652, 12.984], [4.754, 0.522, 19.015]]}, "structure_after_r2SCAN": {"cell_angstrom": [10.5, 10.5, 31.0], "elements": "O Si Si O O Si Si O O Si O O Si O O O O O Si O O O O O O O O O Si O O Si O O O Si Si O O O Si O O O Si O O Si O O Si Si Si O Si O O O O Si O O Si Si Si O Si Si O O O O O O Hf O Hf Hf O O O O Hf Hf O Hf O O O O O O Hf Hf O O Hf Hf O O Hf O O Hf Hf O O O O Hf Hf O O Hf O O Hf O O O O O Hf O O Hf O Hf O Hf O O O O Hf O O O Hf O O O O Hf Lu O O O O Lu Lu La O O O La O O Lu O La O O O O O La O O Lu La O La Lu", "tags": "011101000001011010001111010101010000000011110111101000111001010111011001112211222121221112221211221122122221111211211122121212111222221211221121111111111111111111111111111111", "positions_angstrom": [[0.079, 10.281, 7.849], [5.981, 3.756, 11.805], [5.675, 6.027, 10.111], [1.013, 3.79, 10.052], [1.404, 2.57, 7.645], [6.991, 3.626, 9.198], [5.028, 10.358, 7.213], [2.867, 2.865, 5.535], [10.083, 4.404, 7.869], [9.795, 4.608, 6.257], [2.537, 8.238, 8.617], [10.011, 1.18, 9.861], [1.362, 2.436, 6.024], [6.434, 9.537, 11.281], [4.064, 1.154, 13.36], [9.0, 10.304, 5.69], [9.048, 8.769, 11.916], [5.268, 10.115, 8.792], [1.043, 3.939, 8.445], [8.203, 4.44, 5.906], [8.464, 9.432, 9.614], [5.917, 5.466, 11.655], [2.091, 2.525, 12.066], [0.651, 9.307, 10.213], [4.459, 1.349, 6.91], [9.988, 2.775, 11.965], [0.972, 0.906, 5.633], [3.91, 9.187, 10.922], [0.024, 10.211, 6.211], [0.875, 4.888, 12.61], [4.045, 9.175, 6.68], [3.36, 2.544, 13.071], [6.815, 3.069, 7.689], [0.403, 8.743, 5.69], [2.076, 5.134, 8.05], [9.358, 0.05, 8.901], [3.682, 5.298, 8.272], [0.218, 3.483, 5.497], [10.279, 6.094, 5.807], [7.656, 1.917, 5.57], [0.067, 8.332, 11.445], [9.684, 7.366, 14.861], [8.37, 3.184, 9.919], [6.934, 2.254, 15.857], [0.621, 7.326, 6.43], [4.158, 5.475, 9.801], [4.481, 3.606, 12.458], [5.283, 9.146, 10.145], [5.756, 7.598, 9.829], [2.228, 7.192, 6.22], [9.074, 2.052, 10.837], [4.264, 2.882, 6.381], [7.805, 0.562, 6.435], [8.265, 0.832, 7.98], [2.634, 9.958, 15.851], [5.895, 3.111, 10.306], [6.776, 5.252, 9.183], [6.435, 10.212, 6.431], [4.238, 3.925, 7.638], [2.524, 4.144, 15.784], [4.31, 6.599, 7.518], [0.505, 7.014, 10.515], [3.308, 7.849, 7.228], [0.907, 3.6, 11.673], [1.053, 7.983, 9.263], [7.107, 3.353, 12.814], [7.058, 3.302, 6.118], [8.014, 9.784, 11.15], [0.93, 8.305, 12.781], [5.545, 3.432, 5.501], [0.199, 7.421, 8.015], [3.131, 6.911, 13.988], [0.855, 6.816, 21.334], [2.983, 7.052, 17.964], [3.791, 3.552, 23.885], [-0.091, 3.555, 25.36], [1.599, 8.5, 18.306], [9.45, 0.013, 19.72], [5.206, 5.307, 23.402], [2.677, 5.302, 23.597], [2.351, 0.051, 25.408], [8.676, -0.2, 21.625], [6.455, 1.801, 24.986], [2.124, 5.24, 21.55], [7.928, 5.302, 23.598], [6.456, 8.801, 24.986], [0.444, 8.99, 20.228], [2.782, 0.053, 21.82], [0.246, 3.499, 18.362], [7.6, 7.051, 25.409], [5.16, 3.555, 25.358], [5.204, 1.805, 23.4], [4.371, 6.967, 19.637], [1.206, 8.8, 24.987], [8.664, 4.883, 15.777], [8.604, 3.647, 21.789], [1.206, 5.301, 24.988], [3.792, 7.052, 23.887], [3.415, 3.519, 21.778], [0.925, 3.678, 21.278], [1.205, 1.801, 24.986], [-0.09, 0.055, 25.359], [2.514, 2.943, 16.838], [9.043, 3.552, 23.886], [9.042, 7.054, 23.886], [-0.091, 7.057, 25.362], [-0.045, 1.806, 23.402], [2.891, 0.231, 17.25], [-0.16, 1.75, 16.233], [7.111, 8.786, 17.914], [9.753, 7.095, 20.176], [2.678, 8.801, 23.598], [5.483, 2.105, 18.959], [7.881, 6.775, 15.537], [7.601, 0.051, 25.408], [5.517, 5.317, 19.388], [1.088, 1.732, 17.752], [2.931, 5.427, 19.822], [2.35, 7.049, 25.41], [2.677, 1.804, 23.596], [8.363, 8.541, 19.665], [7.927, 8.803, 23.598], [7.161, 8.856, 21.379], [2.352, 3.551, 25.411], [8.481, 7.104, 21.779], [9.041, 0.053, 23.884], [6.169, 9.826, 19.947], [9.74, 3.284, 20.221], [8.54, 1.883, 19.463], [3.791, 0.053, 23.885], [5.159, 0.056, 25.358], [-0.043, 5.307, 23.403], [7.928, 1.803, 23.596], [5.159, 7.055, 25.361], [2.009, 8.682, 21.52], [-0.044, 8.805, 23.402], [5.916, 7.325, 20.98], [1.721, 0.092, 14.699], [6.456, 5.301, 24.987], [5.206, 8.805, 23.403], [3.359, 7.107, 21.778], [0.392, 1.412, 20.234], [7.602, 3.551, 25.41], [2.112, 1.931, 21.32], [4.551, 5.413, 13.892], [3.072, 8.86, 19.772], [8.093, 6.95, 17.467], [3.86, 5.066, 16.026], [8.146, 0.877, 11.487], [7.168, 1.627, 17.851], [4.094, 7.338, 16.229], [8.788, 2.814, 14.568], [2.825, 1.807, 19.473], [1.839, 8.547, 16.232], [0.214, 7.101, 18.327], [4.049, 3.749, 18.617], [8.43, 0.523, 14.335], [2.912, 3.536, 14.303], [0.962, 6.452, 14.052], [5.319, 7.857, 17.996], [6.201, 0.287, 14.926], [0.468, -0.23, 18.032], [5.931, 6.522, 14.931], [1.177, 5.045, 15.767], [5.867, -0.028, 17.29], [8.45, -0.149, 17.86], [9.807, 9.864, 15.653], [9.138, 5.231, 19.599], [7.402, 8.813, 15.824], [9.978, 5.286, 17.42], [6.889, 5.183, 21.296], [4.043, 9.379, 15.206], [3.01, 9.43, 12.941], [4.464, 0.226, 18.958]]}, "run_times": ["melt and quench of 2 cells with the learned potential PET-MAD, 64 runs (174 atoms): 2,757 to 5,370 s each on 4 vCPUs (AMD EPYC, Intel Xeon).", "r²SCAN relaxation, 128 runs (174 atoms): 119 to 1,285 s each on 16 vCPUs (AMD EPYC, Intel Xeon).", "HSE06 single point, 3 runs (174 atoms): 583 to 1,109 s each on 16 vCPUs (AMD EPYC, Intel Xeon)."]}